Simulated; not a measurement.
{"title": "HF splitting its H–F bond, from starts over TiCl₂ and O, on chlorinated rutile TiO₂(110), with 2.6 terminal Cl and 2.6 bridging Cl per nm², at site 2", "sort": "a cation's further halogenation", "process": "chemical etching, by neutral molecules or atoms in a vacuum, with no ions, light or solvent", "equation": "*TiCl₂ + HF(g) → *TiCl₂–F + H (on 1 O), where F130 is shared with Ti103", "notation": "A star marks an atom that is bound to the rest of the solid, a dot a dangling bond, and (g) one molecule or atom in the gas. A cation is written with every halogen that touches it, shared ones included, and without its other anions, so that isn't its valence.", "surface": "chlorinated rutile TiO₂(110), with 2.6 terminal Cl and 2.6 bridging Cl per nm².", "molecules": ["HF, hydrogen fluoride"], "series": [{"series": "A molecule parts over two of the surface's atoms (the proton's relay: none; the surface: chlorinated rutile TiO₂(110), with 2.6 terminal Cl and 2.6 bridging Cl per nm²; the site: 2; the cation's halogens: Cl₂; the atoms to which its halves are drawn: Ti and O)", "what_changes": "the etchant", "here": "HF"}, {"series": "A molecule parts over two of the surface's atoms (the etchant: HF; the surface: chlorinated rutile TiO₂(110), with 2.6 terminal Cl and 2.6 bridging Cl per nm²; the site: 2; the cation's halogens: Cl₂; the atoms to which its halves are drawn: Ti and O)", "what_changes": "the proton's relay", "here": "none"}, {"series": "A molecule parts over two of the surface's atoms (the etchant: HF; the proton's relay: none; the cation's halogens: Cl₂; the atoms to which its halves are drawn: a cation and O)", "what_changes": "the surface and its site", "here": "chlorinated rutile TiO₂(110), with 2.6 terminal Cl and 2.6 bridging Cl per nm²; site 2, Ti and O"}], "method": {"slab": "The slab was cut from the bulk crystal, with 3 trilayers, of which the lowest is held. Some of the top layer's O were each exchanged for two Cl, at places that were sought with the learned potential PET-MAD and ranked in r²SCAN+rVV10. Its back has split water, which stands in for the crystal below. For this record DFT relaxed all but the 54 held atoms of the slab's 129 (Ti₃₆H₁₂O₇₅Cl₆), in a periodic cell of 10.97 by 10.97 Å at 72° (1.15 nm²) that is 25 Å high.", "dft": "Plane-wave PAW DFT, with a cutoff of 570 eV (around which the plane waves fade out), a 2×2 mesh of k-points shifted from Γ by 0.5 and 0.5 of a step, Gaussian smearing of 0.01 eV and a dipole correction. Each gas is one molecule in a box, at the same cutoff. Structures were converged on r²SCAN+rVV10's own forces, to 0.03 eV/Å unless a doubt says otherwise, by our optimiser, in which a learned potential only chooses the next point. Each energy is then a single point with a search for lower electronic states, magnetic ones included. The values in HSE06-D3(BJ), rev-vdW-DF2, RPBE and ωB97M-V are such single points on r²SCAN+rVV10's structures, and not those methods' own minima or saddles. RPBE has no dispersion term, so can put a state that dispersion binds, as it does a large adsorbed molecule, far too high.", "search": "Paths were searched with the potential PET-MAD (PET-MAD-S 1.6, learned from r²SCAN without spin), with D3(BJ) added. From 4 choices of reacting atoms it relaxed 112 poses with the bonds half made, tried to climb from 16 of them to saddles, and drove the bonds from 10 other starts, and found 8 paths, repeats included. 5 of the lowest paths were then tried in DFT. The record gives one that runs downhill from the gas if there is one, and otherwise the lowest, preferring those without side reactions. Each saddle has a negative curvature in DFT, and was followed down on both sides. A lower path, or another reaction altogether, may exist. Any barrier between the gas and the path's start wasn't searched for in DFT. Beside those counts, a second search from 37 new starts, with another learned potential, offered DFT two further paths.", "zero_point_terms": "They are harmonic, from the vibrations of 11 atoms at and around the reacting bonds, with all the others held.", "warnings": "The optimiser's points go through the program's interface for dynamics, which can warn of a trajectory's energy whenever the search jumps to an unrelated structure. A real change of electronic state at a given structure shows against its single point, and is then listed as a doubt."}, "known_errors": ["This sort of step hasn't been checked against measurements. Where 17 saddles from the same search were set against experiments, mostly for small molecules on silicon and metals, r²SCAN+rVV10's energy from the gas was off by 0.38 eV on average (70% of their mean size), and too low in 16.", "In a random 44 steps with a whole barrier, a harder search from another seed moved that by a mean 0.04 eV (3%), and lowered no highest saddle by over 0.05 eV, but in two it found only a barrier 0.3 or 0.5 eV (5 or 48%) higher. Of eight with a partial or stray path, it lowered one by 1.05 eV (75% of those barriers' mean). Of 11 with no barrier, it gave a saddle in one. ", "Energies are electronic ones, extrapolated to no smearing, with no zero-point, thermal or entropy terms and no spin–orbit coupling. They hold for this slab and coverage, and the slab's size wasn't varied for this case."], "doubts": ["Some of these results are doubtful; see the notes after them."], "reacting_bonds": {"mechanism_searched": "The molecule's F goes to Ti. Its H is drawn towards O, but may end elsewhere.", "site_and_mechanism": "over two bonded atoms", "bonds_to_form": ["Ti107–F130"], "bonds_to_break": ["F130–H131"], "pairs_that_the_search_drew_together": ["O119–H131"], "bonds_free_to_break_or_stay": ["Ti107–O119"]}, "outcome": "One saddle was found on the path. The reacting atom loses a halogen on the way, so the path doesn't end in the named product.", "values": [{"quantity": "barrier, for a later part of the step, on a path to another product", "definition": "The energy of the saddle less that of the adsorbed complex. The path itself starts 1.22 eV above the latter, and no barrier between those two was calculated.", "eV": {"r²SCAN+rVV10": 1.29, "HSE06-D3(BJ)": 1.38, "rev-vdW-DF2": 1.18, "RPBE": 1.11, "ωB97M-V": 1.34}, "agreement": "The slab's 4 methods with dispersion span 0.20 eV, or 16% of r²SCAN+rVV10's value.", "zero_point_term_to_add_eV": {"r²SCAN+rVV10": 0.0}}, {"quantity": "saddle's energy from the gas, for a later part of the step, on a path to another product", "definition": "The energy of the saddle less that of the reactants apart. It's negative where the saddle lies below the gas's level.", "eV": {"r²SCAN+rVV10": 0.3, "HSE06-D3(BJ)": 0.52, "rev-vdW-DF2": 0.38, "RPBE": 0.88, "ωB97M-V": 0.44}, "agreement": "The slab's 4 methods with dispersion agree on the sign, and span 0.22 eV, or 73% of r²SCAN+rVV10's value. RPBE, without dispersion, has the same sign as r²SCAN+rVV10.", "zero_point_term_to_add_eV": {"r²SCAN+rVV10": 0.07}}, {"quantity": "reverse barrier, for a part of the step, with further reactions", "definition": "The energy of the saddle less that of the path's end. It isn't that of the equation as written, since other bonds have changed too (in the path's end, Ti107–Cl122 parted).", "eV": {"r²SCAN+rVV10": 1.22, "HSE06-D3(BJ)": 1.27, "rev-vdW-DF2": 1.08, "RPBE": 0.97, "ωB97M-V": 1.28}, "agreement": "The slab's 4 methods with dispersion span 0.20 eV, or 16% of r²SCAN+rVV10's value.", "zero_point_term_to_add_eV": {"r²SCAN+rVV10": -0.07}}, {"quantity": "adsorption energy", "definition": "The energy of the adsorbed complex less that of the reactants apart. It's negative where the gas binds, before it reacts. Only places near the reacting sites were searched.", "eV": {"r²SCAN+rVV10": -0.99, "HSE06-D3(BJ)": -0.86, "rev-vdW-DF2": -0.8, "RPBE": -0.24, "ωB97M-V": -0.9}, "agreement": "The slab's 4 methods with dispersion agree on the sign, and span 0.19 eV, or 19% of r²SCAN+rVV10's value. RPBE, without dispersion, has the same sign as r²SCAN+rVV10.", "zero_point_term_to_add_eV": {"r²SCAN+rVV10": 0.06}}, {"quantity": "reaction energy, with further reactions", "definition": "The energy of the path's end less that of the reactants apart. It's negative where the step releases energy. The product is the minimum in which this path ends, and may not be the lowest. It isn't that of the equation as written, since other bonds have changed too (in the path's end, Ti107–Cl122 parted).", "eV": {"r²SCAN+rVV10": -0.92, "HSE06-D3(BJ)": -0.75, "rev-vdW-DF2": -0.7, "RPBE": -0.09, "ωB97M-V": -0.85}, "agreement": "The slab's 4 methods with dispersion agree on the sign, and span 0.22 eV, or 24% of r²SCAN+rVV10's value. RPBE, without dispersion, has the same sign as r²SCAN+rVV10.", "zero_point_term_to_add_eV": {"r²SCAN+rVV10": 0.14}}], "states": {"about": "All of these are r²SCAN+rVV10's, unless a key names another method. An atom's number is its place in the cell, and a bonded neighbour is any atom within about 1.3 times the sum of the covalent radii, which at a saddle can be a mere contact. Energies count from the surface before the step, with any arriving gas far away. An imaginary wavenumber is from DFT's curvature along a direction that the optimiser's model gave, so its size is a lower limit. Stiff vibrations are the harmonic ones above 1300 cm⁻¹, of the atoms around the reacting bonds alone. A slab's gap and edges are those of the whole thin slab at its k-points, surface states and underside included, so they aren't the material's own. Those points omit Γ, so they can overstate even the slab's gap, and serve only to compare states. Where a molecule has no bound empty level, its LUMO is a state of its box. The dipole is the whole cell's, and is positive where its positive end is on top.", "in_order": [{"state": "the surface before the step", "is": "a minimum", "lengths_Å": {"Ti107–O119": 1.96}, "bonded_neighbours_Å": {"Ti107": "O92 1.83, O96 1.84, O119 1.96, O114 2.01, Cl122 2.47, Cl126 2.50", "O119": "Ti101 1.95, Ti107 1.96, Ti98 1.99"}, "bader_charges_e": {"Ti107": 2.29, "O119": -1.21}, "gap_eV": {"r²SCAN+rVV10": 2.16, "HSE06-D3(BJ)": 3.14}, "band_edges_from_the_vacuum_eV": {"r²SCAN+rVV10": {"highest_filled": -8.24, "lowest_empty": -6.08}, "HSE06-D3(BJ)": {"highest_filled": -8.82, "lowest_empty": -5.68}}, "dipole_e_Å": -1.05}, {"state": "the arriving gas", "is": "a molecule of HF", "lengths_Å": {"F130–H131": 0.92}, "stiff_vibrations_per_cm": [4095], "bonded_neighbours_Å": {"F130": "H131 0.92", "H131": "F130 0.92"}, "bader_charges_e": {"F130": -0.72, "H131": 0.72}, "homo_lumo_gap_eV": {"r²SCAN+rVV10": 9.73, "HSE06-D3(BJ)": 10.74}}, {"state": "the adsorbed complex", "is": "a minimum off the path, the lowest that was found with the gas whole, which may lie at another site", "energy_eV": -0.99, "lengths_Å": {"F130–H131": 1.0, "F130–Ti102": 2.13, "H131–Cl129": 1.83}, "stiff_vibrations_per_cm": [2618], "bonded_neighbours_Å": {"Ti102": "O90 1.87, O111 1.92, O114 1.94, O120 1.95, O117 1.97, F130 2.13", "Cl129": "Ti99 2.36", "F130": "H131 1.00, Ti102 2.13", "H131": "F130 1.00"}, "bader_charges_e": {"Ti102": 2.37, "Cl129": -0.58, "F130": -0.74, "H131": 0.7, "sum over the atoms from the gas": -0.05}, "gap_eV": {"r²SCAN+rVV10": 2.16, "HSE06-D3(BJ)": 3.13}, "dipole_e_Å": -1.04, "other_bonds_since_the_reactants": "Ti102–F130 formed"}, {"state": "the path's start", "is": "a minimum", "energy_eV": 0.23, "lengths_Å": {"Ti107–F130": 2.46, "F130–H131": 0.94, "O119–H131": 2.9, "Ti107–O119": 1.95}, "other_bonds_since_the_reactants": "Ti97–Cl122 and Ti103–F130 formed, and Ti103–Cl122 and Ti107–Cl122 parted"}, {"state": "the saddle", "is": "a saddle", "energy_eV": 0.3, "lengths_Å": {"Ti107–F130": 2.38, "F130–H131": 0.97, "O119–H131": 1.75, "Ti107–O119": 2.03}, "angles_deg": {"H131–F130–Ti107": 77, "O119–Ti107–F130": 69}, "imaginary_wavenumber_per_cm": 153, "stiff_vibrations_per_cm": [3142], "bonded_neighbours_Å": {"Ti107": "O96 1.76, O92 1.84, O114 1.90, O119 2.03, F130 2.38, Cl126 2.44", "O119": "Ti101 1.96, Ti107 2.03, Ti98 2.08", "F130": "H131 0.97, Ti103 2.29, Ti107 2.38", "H131": "F130 0.97"}, "bader_charges_e": {"Ti107": 2.27, "O119": -1.27, "F130": -0.77, "H131": 0.74, "sum over the atoms from the gas": -0.02}, "gap_eV": {"r²SCAN+rVV10": 1.8, "HSE06-D3(BJ)": 2.72}, "dipole_e_Å": -1.09, "other_bonds_since_the_reactants": "Ti97–Cl122 and Ti103–F130 formed, and Ti103–Cl122 and Ti107–Cl122 parted"}, {"state": "the path's end", "is": "a minimum", "energy_eV": -0.92, "lengths_Å": {"Ti107–F130": 2.02, "F130–H131": 2.52, "O119–H131": 0.99, "Ti107–O119": 2.1}, "stiff_vibrations_per_cm": [3351], "bonded_neighbours_Å": {"Ti107": "O92 1.82, O96 1.82, O114 1.87, O119 2.10, F130 2.02, Cl126 2.47", "O119": "H131 0.99, Ti101 2.06, Ti107 2.10, Ti98 2.22", "F130": "Ti103 1.95, Ti107 2.02", "H131": "O119 0.99"}, "bader_charges_e": {"Ti107": 2.32, "O119": -1.3, "F130": -0.72, "H131": 0.62, "sum over the atoms from the gas": -0.1}, "gap_eV": {"r²SCAN+rVV10": 1.82, "HSE06-D3(BJ)": 2.77}, "dipole_e_Å": -1.11, "other_bonds_since_the_reactants": "Ti97–Cl122 and Ti103–F130 formed, and O85–Ti97, Ti103–Cl122 and Ti107–Cl122 parted"}]}, "structures": {"about": "Positions in Å of the reacting groups and the atoms that hold them, with the vacuum along +z. The minima and saddles are r²SCAN+rVV10's. The slab is periodic in its plane, so two bonded atoms may be printed a cell apart.", "the path's start": "O92 9.06 2.62 13.56; O96 6.65 0.88 13.53; Ti98 4.78 3.52 14.97; Ti101 7.15 5.25 14.53; Ti103 10.43 3.62 14.68; Ti107 7.80 1.72 14.57; O114 8.98 0.16 14.76; O119 6.79 3.36 14.86; Cl126 6.81 0.88 16.62; F130 9.16 2.70 16.38; H131 8.77 3.29 16.99", "the saddle": "O92 9.05 2.63 13.54; O96 6.63 0.91 13.52; Ti98 4.78 3.52 15.00; Ti101 7.14 5.28 14.53; Ti103 10.41 3.62 14.73; Ti107 7.84 1.68 14.55; O114 8.98 0.16 14.73; O119 6.86 3.39 14.99; Cl126 6.81 0.85 16.61; F130 8.95 2.84 16.30; H131 8.10 3.31 16.23", "the path's end": "O92 9.03 2.66 13.49; O96 6.68 0.95 13.56; Ti98 4.62 3.54 14.80; Ti101 7.14 5.36 14.54; Ti103 10.34 3.60 14.89; Ti107 7.98 1.69 14.61; O114 9.00 0.13 14.73; O119 6.82 3.39 15.05; Cl126 6.80 0.86 16.62; F130 9.10 2.60 16.02; H131 6.70 3.35 16.03"}, "notes_on_the_results": {"doubts": ["Binding on this face swings with the number of layers. On the bare slab, split water is bound about 0.1 eV (8%) more strongly than the mean for six and seven layers, and NH₃ within 2% of it. The slab's lowest empty level lies in its lower half, about 0.2 eV inside the upper half's gap. Its Cl are crowded, as close as about 3 Å, so taking one off also releases strain.", "The path's start lies 1.22 eV above the adsorbed complex. No path up to it was converged, so a higher saddle may lie there.", "By the path's end, Ti107–Cl122 parted too. The search didn't ask for that, and the energies include it.", "By the path's start Cl122 has already moved by over 1 Å, with Ti97–Cl122 formed, and Ti103–Cl122 and Ti107–Cl122 parted. No saddle was located for that, and one may lie higher."]}, "run_times": ["search for the step's paths with the learned potential PET-MAD and D3(BJ) (131 atoms): 3,686 s on 16 vCPUs (AMD EPYC).", "starts for a second search with the learned potential PET-MAD and D3(BJ) (131 atoms): 718 s on 8 vCPUs (AMD EPYC).", "searches for saddles and their ends with a learned potential, and not DFT (131 atoms): 220 s on one shared H100.", "single points on a second search's paths with the learned potential PET-MAD and D3(BJ) (131 atoms): 173 s on 4 vCPUs (Intel Xeon).", "r²SCAN+rVV10 relaxation, with the learned potential PET-MAD choosing the steps, 5 runs (129 to 131 atoms): 122 to 316 s each on 16 vCPUs (Intel Xeon, Intel Xeon 6975P-C).", "r²SCAN+rVV10 single point, with a search for lower electronic states, 8 runs (129 to 131 atoms): 253 to 658 s each on 16 vCPUs (AMD EPYC, Intel Xeon).", "r²SCAN+rVV10 relaxation of a molecule in the DFT code, with the learned potential PET-MAD choosing the steps (2 atoms): 11 s on 8 vCPUs (AMD EPYC).", "r²SCAN+rVV10 single point of a molecule in the DFT code, with a search for lower electronic states (2 atoms): 17 s on 8 vCPUs (AMD EPYC).", "r²SCAN+rVV10 search for saddles and their ends in the DFT code, with the learned potential PET-MAD choosing the steps (131 atoms): 1,871 s on 16 vCPUs (Intel Xeon).", "search for the lowest product with the learned potential PET-MAD and D3(BJ) (131 atoms): 640 s on 16 vCPUs (AMD EPYC).", "rev-vdW-DF2 single point of a molecule in the DFT code, with a search for lower electronic states (2 atoms): 9 s on 8 vCPUs (AMD EPYC).", "RPBE single point of a molecule in the DFT code, with a search for lower electronic states (2 atoms): 6 s on 8 vCPUs (AMD EPYC).", "HSE06-D3(BJ) single point of a molecule in the DFT code, with a search for lower electronic states (2 atoms): 12 s on 8 vCPUs (AMD EPYC).", "ωB97M-V single point of a molecule in the DFT code, with a search for lower electronic states (2 atoms): 30 s on 8 vCPUs (AMD EPYC).", "rev-vdW-DF2 single point, with a search for lower electronic states (129 atoms): 137 s on 16 vCPUs (Intel Xeon).", "RPBE single point, with a search for lower electronic states (129 atoms): 135 s on 16 vCPUs (AMD EPYC).", "HSE06-D3(BJ) single point, with a search for lower electronic states (129 atoms): 1,093 s on 16 vCPUs (AMD EPYC).", "a run of the DFT code that needed more memory, 2 runs (129 to 131 atoms): 1,273 to 2,282 s each on 16 vCPUs (AMD EPYC, Intel Xeon).", "ωB97M-V single point, with a search for lower electronic states (129 atoms): 88 s on one H100.", "rev-vdW-DF2 single points on 3 structures in the DFT code, with a search for lower electronic states (131 atoms): 661 s on 16 vCPUs (Intel Xeon).", "RPBE single points on 3 structures in the DFT code, with a search for lower electronic states (131 atoms): 364 s on 16 vCPUs (AMD EPYC).", "HSE06-D3(BJ) single points on 3 structures in the DFT code, with a search for lower electronic states (131 atoms): 9,314 s on 16 vCPUs (Intel Xeon Platinum 8488C).", "ωB97M-V single points on 3 structures in the DFT code, with a search for lower electronic states (131 atoms): 10,339 s on 32 vCPUs (AMD EPYC 9755).", "r²SCAN+rVV10 force constants by finite differences in the DFT code, 4 runs (129 to 131 atoms): 2,182 to 2,700 s each on 16 vCPUs (Intel Xeon).", "r²SCAN+rVV10 force constants by finite differences in the DFT code (2 atoms): 25 s on 8 vCPUs (AMD EPYC)."]}